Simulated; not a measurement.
{"formula": "CuGa3As2Te2", "space_group": "P-4m2", "property": "point defect", "of": {"defect": "Cu vacancy"}, "method": {"name": "HSE06 supercell at one k-point, with the atoms held where r²SCAN+rVV10 left them after a search in PBEsol, and corrected for its size", "program": "VASP 6.6.1, with our DFT code for the band gap and the permittivities, and pydefect 0.10.1 for the correction", "known_error": "This sort of defect wasn't checked systematically, but donors' levels deeper than 0.1 eV were 0.3 eV from measured ones on average, and anion vacancies' 0.5 eV."}, "notes": ["A shallow level's depth isn't the hybrid's own, since the model takes its mass and permittivity from the study in r²SCAN.", "The remaining notes are on the crystal's structure and ground state.", "r²SCAN+rVV10 puts Cu's and Ag's filled d levels too high, so such a compound's gap is typically 0.6 to 1.1 eV too narrow, and can close.", "With spin–orbit coupling a gap in r²SCAN+rVV10 is usually too narrow, so it needn't be nearer the real one than the gap without."], "caution": "Some of these results are doubtful; see the notes after them.", "values": {"host_band_gap_eV": 0.93, "stable_charges": [0, -1], "transition_levels": [{"charges": "0/-1", "above_valence_band_eV": 0.04, "below_conduction_band_eV": 0.9, "kind": "shallow acceptor"}]}, "structure": {"cell": {"a": 4.098, "c": 11.733}, "sites": [["Cu", "1a", 0, 0, 0], ["Ga", "1d", 0, 0, 0.5], ["Ga", "2f", 0.5, 0.5, 0.2653], ["As", "2g", 0, 0.5, 0.3822], ["Te", "2g", 0, 0.5, 0.8742]], "relaxed_in": "r²SCAN+rVV10", "starting_structure": "a calculated one, made by putting other elements into a structure from the Materials Project or the Crystallography Open Database and relaxing it with the learned potential PET-OMat"}, "ground_state": {"method": "r²SCAN+rVV10", "program": "our DFT code", "energy_above_hull_meV_per_atom": 16, "magnetic_order": "none"}, "notes_on_the_results": {"notes": ["Charges from +1 to −1 were calculated, in a supercell of 64 atoms whose images lie 11.6 Å apart. There, at one mean-value k-point, away from Γ, VASP relaxed six defect structures with PBEsol, and then, with r²SCAN+rVV10, the best at each charge that the defect held. A relaxation stops, often at its first step in the second functional, once it is predicted to gain under 4 meV more in the first or 8 meV in the second, and that gain is counted. One that runs out of steps may have up to 50 meV left. The size correction (after Kumagai and Oba) uses a static permittivity of 12.3 to 12.5 by axis, from our DFT code's perturbation theory with r²SCAN. That functional gives this crystal a direct gap of only 0.42 eV, so the permittivity is a rough one, from a coarse k-mesh that avoids the points of high symmetry.", "VASP then ran HSE06 on two of the defect's structures and on the perfect cell, with the atoms held. Those are the states that were stable in r²SCAN or might become so, and the hybrid hasn't tested any other charge. The valence-band top is the perfect cell's highest level, moved by r²SCAN's step from its k-point to the true top, and the gap of 0.9 eV is HSE06's by our DFT code. These values leave out spin–orbit coupling, which narrows the ground state's gap by 0.12 eV.", "As the Fermi level rises through the gap, the defect's charge goes from 0 to −1. (0/−1) is shallow: no deeper state of its hole was found, and a hydrogen-like model with a calculated band mass of 0.4 free-electron masses binds it by roughly 0.035 eV. No positive state was found to be stable in the gap.", "Counting from the valence-band top, the study from r²SCAN+rVV10's energies, in the same gap, has (0/−1) shallow, about 0.035 eV from the valence-band top by a hydrogen-like model.", "At a charge of −1, its 4 nearest Te (at first 2.53 Å away) move about 0.1 Å inwards.", "In HSE06 some of the charge is in a band at a charge of 0, so that state is left out.", "These further numbers aren't settled. A state at a charge of 0 isn't counted, since some of the charge is in a band. If it is counted, then by HSE06's own states, at 0 and −1, (0/−1) lies 0.08 eV above the valence-band top. The energy of so spread a hole depends on the cell. At its one k-point, the perfect crystal's highest filled level lies 0.13 eV below the valence-band top, and the hole gains up to 0.08 eV by exchange with itself."]}, "run_times": {"this_property": ["Our DFT code, r²SCAN single point, 2 runs (8 atoms): 11 s (50 k-points) and 14 s (196 k-points) on 4 vCPUs (AMD EPYC).", "Our DFT code, r²SCAN single point with band energies, 3 runs (8 atoms): from 11 s (147 k-points, bands at 4 k-points) to 30 s (128 k-points, bands at 85 k-points) on 4 vCPUs (AMD EPYC), summing to 54 s.", "Our DFT code, HSE06 single point with band energies (8 atoms, 147 k-points, bands at 3 k-points): 2.0 min on 16 vCPUs (AMD EPYC).", "Our DFT code, HSE06 single point (8 atoms, 147 k-points): 60 s on 16 vCPUs (AMD EPYC).", "Our DFT code, r²SCAN DFPT permittivity and Born charges with their ground state (8 atoms, 50 k-points): 6.3 min on 4 vCPUs (AMD EPYC).", "Our DFT code, r²SCAN DFPT Γ-point phonons with their ground state (8 atoms, 50 k-points): 22 min on 4 vCPUs (AMD EPYC).", "pydefect, finite-size charge corrections, 6 runs: 2 to 3 s each on 4 vCPUs (AMD EPYC), summing to 13 s.", "Its runs, timed or not, include those on the perfect crystal, and the semilocal search for the defect's structures."]}}